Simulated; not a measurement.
{"formula": "ScFeCoSi2", "space_group": "I-4m2", "property": "plasma frequency and Fermi velocity", "method": {"name": "r²SCAN", "program": "The DFT code and BoltzTraP2 26.3.1", "known_error": "In our tests on 28 metals, its plasma frequencies missed the measured ones by 13% in the median and were mostly too high, most of all in the magnets Fe and FeSn, at 1.7 and 2.6 times the measured."}, "notes": ["BoltzTraP2 interpolated the bands from 264 irreducible k-points. The sums over the Fermi surface are at 300 K, without spin–orbit coupling. The plasma frequency is Drude's, unscreened. All electrons are taken to have one mean free path λ, which isn't calculated. Correlations that make electrons heavier are left out.", "The remaining notes are on the crystal's structure and ground state.", "r²SCAN puts the magnetic metals Cr, Fe and Co too low in energy beside many of their compounds, so one that has been made can seem unstable, most of all where that element is among its competing phases."], "structure": {"cell": {"a": 3.813, "c": 9.321}, "sites": [["Sc", "2a", 0, 0, 0], ["Fe", "2c", 0, 0.5, 0.25], ["Co", "2d", 0, 0.5, 0.75], ["Si", "4e", 0, 0, 0.3713]], "relaxed_in": "r²SCAN", "starting_structure": "a calculated one from the Alexandria database"}, "values": {"plasma_frequency_eV": 4.44, "rms_fermi_velocity_1e5_m_per_s": 4.9, "resistivity_times_mean_free_path_1e-16_ohm_m2": 12.4, "lowest_plasma_frequency_eV": 3.87, "highest_plasma_frequency_eV": 5.4, "resistivity_times_mean_free_path_along_best_axis_1e-16_ohm_m2": 8.59, "resistivity_times_mean_free_path_along_worst_axis_1e-16_ohm_m2": 15.8}, "ground_state": {"method": "r²SCAN", "program": "dft", "energy_above_hull_meV_per_atom": 51, "magnetic_order": "none"}, "notes_on_the_results": {"notes": ["The plasma frequency is 3.87 eV in the ab plane and 5.40 along c, with a root mean square of 4.44. On their own k-mesh, these sums have 0.43 states per eV and atom at the Fermi level.", "The resistivity times λ is 15.8 × 10⁻¹⁶ Ω m² in the ab plane and 8.59 along c, with a harmonic mean of 12.4."]}, "run_times": {"this_property": ["r²SCAN single point with band energies, 3 runs (5 atoms, 600 k-points): from 11 s (bands at 108 k-points) to 19 s (bands at 320 k-points) on 4 vCPUs (AMD EPYC), summing to 46 s.", "BoltzTraP2, band interpolation and Boltzmann transport, 2 runs (5 atoms, 5 bands): 7 s (108 irreducible k-points) and 7 s (264 irreducible k-points) on 4 vCPUs (AMD EPYC).", "Together these used 4.0 vCPU-minutes."]}}